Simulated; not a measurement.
{"formula": "Ag2AuAsS4", "space_group": "I-4", "property": "refractive index and optical absorption", "method": {"name": "r²SCAN by independent particles, moved to HSE06's gap, without excitons, local fields, phonons or spin–orbit coupling", "program": "dft", "known_error": "In our tests on 54 crystals with direct gaps over 1.2 eV, it missed the refractive index measured below the gap by 3% on average, while Abbe numbers were about a quarter too high, and absorption near the edge was often only half the measured."}, "notes": ["The onsets share the error of HSE06's gap. In our tests on 80 compounds of Cu or Ag, HSE06 missed the measured gap by 0.35 eV on average, and was usually too narrow.", "The remaining notes are on the crystal's structure and ground state.", "The ground state's two gaps alone don't show whether spin–orbit coupling has inverted the bands.", "r²SCAN puts Cu's and Ag's filled d levels too high, so such a compound's gap is typically 0.6 to 1.1 eV too narrow, and can close."], "caution": "Some of these results are doubtful; see the notes after them.", "structure": {"cell": {"a": 5.722, "c": 11.01}, "sites": [["Ag", "2a", 0, 0, 0], ["Ag", "2c", 0, 0.5, 0.25], ["Au", "2b", 0, 0, 0.5], ["As", "2d", 0, 0.5, 0.75], ["S", "8g", 0.2195, 0.2724, 0.6335]], "relaxed_in": "r²SCAN", "starting_structure": "a calculated one from the Alexandria database"}, "values": {"refractive_index_at_long_wavelengths": 3.06, "electronic_permittivity": 9.36, "refractive_index_at_589_nm": 3.35, "refractive_index_at_589_nm_by_polarisation": {"across c": 3.12, "along c": 3.79}, "birefringence_at_long_wavelengths": 0.062, "birefringence_at_589_nm": 0.67, "abbe_number": null, "onset_of_direct_absorption_at_1_per_μm_eV": 0.93, "onset_above_band_gap_eV": 0.02, "onset_of_direct_absorption_at_10_per_μm_eV": 1.77, "direct_absorption_at_589_nm_per_μm": 27, "efficiency_of_an_ideal_solar_cell_0.5_μm_thick_by_direct_absorption_percent": 29.2}, "ground_state": {"method": "r²SCAN", "program": "dft", "energy_above_hull_meV_per_atom": 93, "magnetic_order": "none"}, "notes_on_the_results": {"notes": ["Every transition is moved up by 0.65 eV, which makes the least direct gap 0.91 eV, as in HSE06. That is also its band gap.", "The transition across r²SCAN's least direct gap, at Γ, is allowed: its Kane energy 2|p|²/m is 2.87 eV, as a mean over polarisations (4.3 across c and 0.00 along c). That is summed over the 2 transitions within about 0.03 eV of the lowest.", "Some polarisation reaches 1 per μm at 0.92 eV, and at 1.12 eV all of them do, a spread of 0.21 eV. By axis, it is first reached at 0.92 eV across c and 1.12 eV along c.", "Up to 8 eV, the mean ε₂, smoothed by 0.1 eV, has peaks of 8.6 at 2.2 eV, 8.4 at 4.1 eV, 7.1 at 5.3 eV and 6.0 at 7.1 eV.", "Light of 589 nm lies above the direct gap, so the index there is the real part of a complex one, which we haven't tested and which can change fast with the wavelength. The mean index doesn't rise from 656 nm to 486, where it is 3.52 and 2.21, so it has no Abbe number.", "Sunlight (AM1.5G) offers 52.1 mA/cm² above the band gap of 0.91 eV, of which a film 500 nm thick on a mirror, with no reflection at its front, absorbs 50.8. With only the radiative loss of a perfect absorber with that gap, a film's efficiency would be 29.2%. That is as uncertain as the absorption near the edge.", "The shift exceeds the gap that it corrects, so the strength of the absorption near the edge is uncertain. Local fields, which are strong in a molecule or a molecular ion, would lower the index most along its bonds, and can halve the birefringence. If p, d or f levels of Au form a band edge, spin–orbit coupling mixes them, which can shrink the spread between polarisations.", "Spin–orbit coupling, which is left out, narrows the least direct gap by 0.09 eV, and may move the onsets by as much."]}, "run_times": {"this_property": ["HSE06 single point with band energies, 2 runs (8 atoms, 75 k-points): 23 s (bands at 3 k-points) and 37 s (bands at 5 k-points) on 16 vCPUs (AMD EPYC).", "HSE06 single point (8 atoms, 75 k-points): 16 s on 16 vCPUs (AMD EPYC).", "r²SCAN single point with independent-particle optics (8 atoms, 6×6×6 k-mesh, 83 bands, k·p interpolation between the k-points): 48 s on 4 vCPUs (AMD EPYC).", "r²SCAN single point with independent-particle optics (8 atoms, 6×6×6 k-mesh, 1 k-point for the optics, 11 empty bands): 24 s on 4 vCPUs (AMD EPYC).", "Together these used 25 vCPU-minutes."]}}